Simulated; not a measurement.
{"material": "YSn₃ on Ge(001)", "family": "metallic compounds on silicon and germanium", "design": {"semiconductor": "Ge", "face": "(001)", "contact": "YSn3"}, "name": "YSn₃ on Ge(001)", "semiconductor": "Ge", "semiconductor_face": "(001)", "contact": "YSn3", "contact_structure": "relaxed from COD 4343790", "contact_space_group": "Pm-3m", "spin": "none, so any magnetic order is left out", "terminating_element": null, "segregated_element": null, "method": "Periodic cells of alternating semiconductor and contact, each with two interfaces and its own orientation of the contact, which takes the strain. The learned potential PET-MAD chose each cell's endings and arrangement. Our DFT code then relaxed all but the semiconductor's middle in r²SCAN (PAW, 480 eV). A barrier joins r²SCAN's Fermi level to the bulk's HSE06 band edges through the electrostatic potential in that middle, with spin–orbit coupling in the valence edge. It and the interface energy are means of the cell's two interfaces. The interface energy is against the bulk semiconductor and the strained contact, whose strain energy is the learned potential's, at the chemical potentials given, which are in the middle of any range that is left free, and against the pure element for any added atoms. That with no reservoir has each cell at the potentials that favour it least, of those that the two crystals allow. A relaxation has settled once its forces are under 0.12 eV/Å and the next step promises under 0.03 eV, or once they are under 0.35 eV/Å and two steps have gained under 0.03 eV.", "check_against_measurements": {"summary": "This method failed its comparison with measurements on such contacts. Against published barriers of 12 compound contacts on Si and Ge, half of them sputtered nitrides and most with one reading, it was 0.30 eV off (root mean square). The difference between two contacts was 0.36 eV off, which is worse than the 0.26 eV of predicting none, and had the right sign in only 7 of 18 pairs that differ by 0.2 eV or more. Three of the nitrides, including the worst miss, had an amorphous layer at the interface, which the calculation lacks, but it fails without them too. SiGe and interface energies are unchecked. So these values are this method's, and aren't known to be a real contact's.", "properties": {}}, "known_limit": "In the comparison with measurements, six of the seven contacts on Ge whose electron barriers were calculated under 0.35 eV measure 0.49 to 0.60 eV. So a low calculated electron barrier on Ge, or a high one for holes, is probably not a real contact's.", "notes": ["every interface is clean and at 0 K; the search lets the outer 3 to 4 Å of each crystal mix, which for a reactive metal can take up most or all of the contact, as that may be only 11 Å thick", "the search is short and can miss the lowest arrangement, and the barriers have no image lowering or band bending", "the k-mesh is shifted to leave out the zone's centre, so states at a band's very edge aren't sampled; a negative barrier means that the Fermi level lies in the band, and its size is rough", "VASP supplied the band edges' small steps from the k-mesh to the true extrema, and the spin–orbit shift"], "electron_barrier_eV": 0.34, "hole_barrier_eV": 0.31, "hse06_band_gap_eV": 0.65, "interface_energy_J_per_m2": 0.27, "interface_energy_with_no_reservoir_J_per_m2": 0.75, "values_are": "means over the cells", "cells_without_a_result": 0, "barrier_standard_error_eV": 0.1, "barrier_standard_error_is": "from the 0.14 eV by which such a contact's cells usually scatter", "chemical_potentials_against_the_elements_eV": {"Ge": 0.0, "Y": -1.0, "Sn": -0.33}, "cells": [{"contact_face": "(110)", "contact_strains_percent": [4.7, -1.3], "area_angstrom2": 96.6, "formula": "Ge94Sn39Y19", "electron_barrier_eV": 0.38, "hole_barrier_eV": 0.28, "interface_energy_J_per_m2": 0.28, "rough_electron_barriers_at_the_semiconductors_upper_and_lower_faces_from_the_field_in_its_middle_eV": [0.46, 0.3], "k_mesh": [4, 2, 1], "largest_force_eV_per_angstrom": 0.043, "relaxation_settled": true, "thickest_mixed_layer_angstrom": 0.8, "contact_atoms": 58, "contact_atoms_over_3.6_angstrom_from_the_semiconductors": 42, "structure_from_the_learned_potential": {"lattice_angstrom": [[8.027, 0.0, 0.0], [0.0, 12.04, 0.0], [-3.001, -6.153, 39.147]], "species": ["Sn", "Sn", "Sn", "Y", "Y", "Y", "Sn", "Sn", "Sn", "Sn", "Sn", "Sn", "Y", "Y", "Y", "Sn", "Sn", "Sn", "Ge", "Ge", "Ge", "Ge", "Ge", "Y", "Y", "Ge", "Ge", "Ge", "Ge", "Ge", "Ge", "Ge", "Ge", "Ge", "Ge", "Ge", "Ge", "Ge", "Ge", "Ge", "Ge", "Ge", "Ge", "Ge", "Ge", "Ge", "Ge", "Ge", "Ge", "Ge", "Ge", "Ge", "Ge", "Ge", "Ge", "Ge", "Ge", "Ge", "Ge", "Ge", "Ge", "Ge", "Ge", "Ge", "Ge", "Ge", "Ge", "Ge", "Ge", "Ge", "Ge", "Ge", "Ge", "Ge", "Ge", "Ge", "Ge", "Ge", "Ge", "Ge", "Ge", "Ge", "Ge", "Ge", "Ge", "Ge", "Ge", "Ge", "Ge", "Ge", "Ge", "Ge", "Ge", "Ge", "Ge", "Ge", "Ge", "Ge", "Ge", "Ge", "Ge", "Ge", "Ge", "Ge", "Ge", "Ge", "Ge", "Ge", "Ge", "Ge", "Ge", "Ge", "Ge", "Ge", "Sn", "Y", "Y", "Sn", "Sn", "Y", "Y", "Y", "Sn", "Sn", "Sn", "Sn", "Sn", "Sn", "Y", "Y", "Y", "Sn", "Sn", "Sn", "Sn", "Sn", "Sn", "Sn", "Sn", "Sn", "Sn", "Sn", "Sn", "Y", "Y", "Y", "Sn", "Sn", "Sn", "Sn", "Sn", "Sn"], "cartesian_positions_angstrom": [[-0.093, 8.814, -15.633], [2.569, 4.789, -15.576], [5.292, 0.649, -15.37], [5.244, 6.822, -15.651], [2.527, 10.83, -15.677], [-0.131, 2.624, -15.376], [5.278, 9.708, -14.076], [2.66, 8.068, -13.885], [7.898, 5.917, -13.939], [0.596, 12.126, -13.222], [2.996, 2.024, -13.8], [5.559, 3.906, -13.435], [-0.087, 8.965, -12.494], [2.592, 5.18, -12.593], [5.661, 12.186, -12.263], [5.313, 6.811, -12.167], [2.842, 10.665, -11.934], [-0.126, 2.69, -11.749], [5.73, 2.062, -10.044], [1.295, 6.123, -10.1], [6.676, 10.112, -10.073], [6.858, 6.063, -9.973], [1.266, 10.064, -9.796], [2.743, 1.847, -10.678], [4.046, 6.038, -9.299], [1.92, 3.885, -8.794], [6.115, 12.08, -8.604], [6.106, 3.966, -8.538], [1.868, 12.167, -8.612], [6.195, 8.147, -8.583], [1.867, 8.06, -8.534], [3.981, 11.983, -7.276], [3.948, 3.991, -7.151], [4.029, 8.09, -7.15], [8.038, 0.06, -7.057], [0.086, 3.972, -7.125], [8.032, 8.038, -6.961], [4.012, 1.936, -5.74], [4.017, 6.026, -5.705], [4.015, 10.08, -5.704], [0.001, 2.029, -5.644], [-0.001, 5.971, -5.672], [-0.001, 10.086, -5.647], [6.02, 10.033, -4.257], [6.02, 2.007, -4.257], [6.02, 6.02, -4.257], [2.007, 10.033, -4.257], [2.007, 2.007, -4.257], [2.007, 6.02, -4.257], [6.02, 12.04, -2.838], [6.02, 4.013, -2.838], [6.02, 8.027, -2.838], [2.007, 12.04, -2.838], [2.007, 4.013, -2.838], [2.007, 8.027, -2.838], [0.0, 8.027, -1.419], [0.0, 0.0, -1.419], [0.0, 4.013, -1.419], [4.013, 8.027, -1.419], [4.013, 0.0, -1.419], [4.013, 4.013, -1.419], [0.0, 10.033, 0.0], [0.0, 2.007, 0.0], [0.0, 6.02, 0.0], [4.013, 10.033, 0.0], [4.013, 2.007, 0.0], [4.013, 6.02, 0.0], [2.007, 6.02, 1.419], [2.007, 10.033, 1.419], [2.007, 2.007, 1.419], [6.02, 6.02, 1.419], [6.02, 10.033, 1.419], [6.02, 2.007, 1.419], [2.007, 8.027, 2.838], [2.007, 12.04, 2.838], [2.007, 4.013, 2.838], [6.02, 8.027, 2.838], [6.02, 12.04, 2.838], [6.02, 4.013, 2.838], [4.013, 4.013, 4.257], [4.013, 8.027, 4.257], [4.013, 0.0, 4.257], [8.027, 4.013, 4.257], [8.027, 8.027, 4.257], [8.027, 0.0, 4.257], [4.056, 6.029, 5.674], [4.032, 10.031, 5.685], [4.049, 2.004, 5.693], [7.983, 6.012, 5.678], [7.986, 10.033, 5.684], [7.99, 2.008, 5.69], [2.009, 6.01, 6.988], [1.992, 10.036, 7.034], [2.005, 2.0, 7.032], [6.016, 6.022, 7.204], [6.006, 10.014, 7.193], [6.023, 2.008, 7.22], [1.928, 7.997, 8.375], [2.078, 4.022, 8.383], [1.975, 0.002, 8.428], [6.006, 8.023, 8.698], [6.028, 4.03, 8.7], [6.002, 12.011, 8.671], [3.816, 7.898, 9.909], [0.184, 4.174, 9.894], [0.107, 8.042, 10.048], [3.88, -0.004, 9.978], [3.904, 3.99, 10.051], [0.076, 11.943, 9.99], [3.213, 9.925, 11.172], [0.634, 6.06, 11.474], [3.402, 5.982, 11.489], [3.575, 1.969, 11.495], [0.58, 10.023, 11.48], [0.756, 2.076, 11.387], [6.001, 6.273, 13.079], [2.285, -0.141, 13.191], [4.408, 8.958, 13.406], [7.728, 3.681, 13.516], [4.942, 2.388, 14.169], [2.062, 6.155, 14.226], [7.36, 9.883, 14.255], [7.692, 0.951, 14.983], [2.103, 2.954, 15.166], [7.372, 7.043, 15.752], [4.705, 11.34, 15.205], [2.194, 9.325, 15.341], [4.761, 5.264, 15.715], [7.619, 3.88, 16.907], [2.172, 0.233, 17.065], [4.706, 8.486, 17.201], [4.805, 2.263, 17.219], [2.123, 6.223, 17.379], [7.503, 10.338, 17.277], [2.24, 3.358, 18.678], [4.85, 11.381, 18.699], [7.422, 7.368, 18.816], [7.545, 1.217, 18.627], [2.117, 9.489, 18.799], [4.863, 5.343, 18.818], [7.563, 4.488, 20.201], [2.194, 0.393, 20.298], [4.896, 8.514, 20.477], [4.912, 2.189, 20.366], [7.535, 10.519, 20.457], [2.13, 6.813, 20.58], [7.624, 1.586, 21.934], [2.264, 9.646, 22.154], [4.849, 5.522, 21.99], [4.892, 11.459, 22.051], [7.563, 7.67, 22.196], [2.259, 3.631, 21.829]]}, "structure_relaxed_in_r2scan": {"lattice_angstrom": [[8.027, 0.0, 0.0], [0.0, 12.04, 0.0], [-2.956, -6.168, 39.174]], "species": ["Sn", "Sn", "Sn", "Y", "Y", "Y", "Sn", "Sn", "Sn", "Sn", "Sn", "Sn", "Y", "Y", "Y", "Sn", "Sn", "Sn", "Ge", "Ge", "Ge", "Ge", "Ge", "Y", "Y", "Ge", "Ge", "Ge", "Ge", "Ge", "Ge", "Ge", "Ge", "Ge", "Ge", "Ge", "Ge", "Ge", "Ge", "Ge", "Ge", "Ge", "Ge", "Ge", "Ge", "Ge", "Ge", "Ge", "Ge", "Ge", "Ge", "Ge", "Ge", "Ge", "Ge", "Ge", "Ge", "Ge", "Ge", "Ge", "Ge", "Ge", "Ge", "Ge", "Ge", "Ge", "Ge", "Ge", "Ge", "Ge", "Ge", "Ge", "Ge", "Ge", "Ge", "Ge", "Ge", "Ge", "Ge", "Ge", "Ge", "Ge", "Ge", "Ge", "Ge", "Ge", "Ge", "Ge", "Ge", "Ge", "Ge", "Ge", "Ge", "Ge", "Ge", "Ge", "Ge", "Ge", "Ge", "Ge", "Ge", "Ge", "Ge", "Ge", "Ge", "Ge", "Ge", "Ge", "Ge", "Ge", "Ge", "Ge", "Ge", "Ge", "Sn", "Y", "Y", "Sn", "Sn", "Y", "Y", "Y", "Sn", "Sn", "Sn", "Sn", "Sn", "Sn", "Y", "Y", "Y", "Sn", "Sn", "Sn", "Sn", "Sn", "Sn", "Sn", "Sn", "Sn", "Sn", "Sn", "Sn", "Y", "Y", "Y", "Sn", "Sn", "Sn", "Sn", "Sn", "Sn"], "cartesian_positions_angstrom": [[-0.115, 8.77, -15.656], [2.528, 4.754, -15.57], [5.208, 0.637, -15.359], [5.247, 6.775, -15.656], [2.485, 10.794, -15.774], [-0.159, 2.562, -15.354], [5.275, 9.77, -14.122], [2.699, 8.066, -13.928], [7.904, 5.917, -13.916], [0.58, 12.132, -13.323], [2.967, 2.014, -13.833], [5.53, 3.954, -13.513], [-0.072, 9.002, -12.524], [2.612, 5.164, -12.577], [5.699, 12.219, -12.206], [5.364, 6.825, -12.154], [2.834, 10.699, -11.994], [-0.172, 2.716, -11.772], [5.696, 2.122, -10.044], [1.292, 6.047, -10.051], [6.688, 10.106, -10.066], [6.851, 6.088, -9.921], [1.277, 10.038, -9.81], [2.689, 1.836, -10.718], [4.05, 6.006, -9.311], [1.957, 3.834, -8.74], [6.096, 12.101, -8.614], [6.12, 3.977, -8.497], [1.884, 12.146, -8.618], [6.193, 8.168, -8.549], [1.863, 8.03, -8.528], [3.977, 11.973, -7.269], [3.965, 3.999, -7.108], [4.034, 8.093, -7.152], [8.032, 0.052, -7.079], [0.108, 3.967, -7.094], [8.033, 8.04, -6.951], [4.012, 1.924, -5.741], [4.019, 6.029, -5.7], [4.013, 10.088, -5.696], [0.004, 2.007, -5.643], [0.002, 5.976, -5.663], [0.0, 10.092, -5.651], [6.02, 10.033, -4.257], [6.02, 2.007, -4.257], [6.02, 6.02, -4.257], [2.007, 10.033, -4.257], [2.007, 2.007, -4.257], [2.007, 6.02, -4.257], [6.02, 12.04, -2.838], [6.02, 4.013, -2.838], [6.02, 8.027, -2.838], [2.007, 12.04, -2.838], [2.007, 4.013, -2.838], [2.007, 8.027, -2.838], [0.0, 8.027, -1.419], [0.0, 0.0, -1.419], [0.0, 4.013, -1.419], [4.013, 8.027, -1.419], [4.013, 0.0, -1.419], [4.013, 4.013, -1.419], [0.0, 10.033, 0.0], [0.0, 2.007, 0.0], [0.0, 6.02, 0.0], [4.013, 10.033, 0.0], [4.013, 2.007, 0.0], [4.013, 6.02, 0.0], [2.007, 6.02, 1.419], [2.007, 10.033, 1.419], [2.007, 2.007, 1.419], [6.02, 6.02, 1.419], [6.02, 10.033, 1.419], [6.02, 2.007, 1.419], [2.007, 8.027, 2.838], [2.007, 12.04, 2.838], [2.007, 4.013, 2.838], [6.02, 8.027, 2.838], [6.02, 12.04, 2.838], [6.02, 4.013, 2.838], [4.013, 4.013, 4.257], [4.013, 8.027, 4.257], [4.013, 0.0, 4.257], [8.027, 4.013, 4.257], [8.027, 8.027, 4.257], [8.027, 0.0, 4.257], [4.059, 6.031, 5.667], [4.034, 10.034, 5.679], [4.044, 2.005, 5.697], [7.984, 6.012, 5.675], [7.987, 10.034, 5.684], [7.988, 2.008, 5.688], [2.015, 6.019, 6.979], [1.998, 10.053, 7.03], [1.996, 2.006, 7.039], [6.015, 6.026, 7.196], [6.004, 10.03, 7.186], [6.02, 2.015, 7.216], [1.953, 8.014, 8.355], [2.057, 4.038, 8.381], [1.966, 0.008, 8.442], [6.014, 8.035, 8.671], [6.018, 4.036, 8.684], [5.995, 12.024, 8.664], [3.83, 7.914, 9.906], [0.169, 4.2, 9.904], [0.129, 8.049, 10.0], [3.874, 0.009, 9.983], [3.89, 4.005, 10.032], [0.064, 11.941, 10.002], [3.198, 9.937, 11.161], [0.661, 6.107, 11.455], [3.372, 5.995, 11.467], [3.557, 1.987, 11.486], [0.573, 10.004, 11.473], [0.747, 2.097, 11.369], [6.022, 6.239, 13.05], [2.269, -0.163, 13.154], [4.368, 8.922, 13.392], [7.736, 3.644, 13.545], [4.948, 2.286, 14.15], [2.061, 6.158, 14.192], [7.321, 9.945, 14.25], [7.731, 0.97, 15.092], [2.144, 3.005, 15.271], [7.349, 7.062, 15.74], [4.637, 11.279, 15.236], [2.161, 9.288, 15.399], [4.785, 5.227, 15.711], [7.614, 3.869, 16.936], [2.178, 0.242, 17.059], [4.732, 8.554, 17.258], [4.837, 2.215, 17.206], [2.153, 6.254, 17.344], [7.503, 10.334, 17.309], [2.254, 3.319, 18.685], [4.837, 11.387, 18.736], [7.427, 7.344, 18.788], [7.572, 1.204, 18.646], [2.103, 9.488, 18.806], [4.853, 5.357, 18.815], [7.561, 4.477, 20.187], [2.209, 0.414, 20.312], [4.883, 8.551, 20.529], [4.975, 2.177, 20.353], [7.556, 10.514, 20.477], [2.149, 6.804, 20.524], [7.665, 1.548, 21.968], [2.301, 9.62, 22.16], [4.845, 5.5, 21.968], [4.908, 11.441, 22.059], [7.558, 7.633, 22.148], [2.283, 3.571, 21.789]]}}, {"contact_face": "(100)", "contact_strains_percent": [-4.5, -4.5], "area_angstrom2": 80.5, "formula": "Ge74Sn40Y18", "electron_barrier_eV": 0.31, "hole_barrier_eV": 0.34, "interface_energy_J_per_m2": 0.25, "k_mesh": [4, 4, 1], "largest_force_eV_per_angstrom": 0.069, "relaxation_settled": true, "thickest_mixed_layer_angstrom": 0.8, "contact_atoms": 58, "contact_atoms_over_3.6_angstrom_from_the_semiconductors": 41, "structure_from_the_learned_potential": {"lattice_angstrom": [[4.013, 8.027, 0.0], [-8.027, 4.013, 0.0], [2.602, -2.599, 40.117]], "species": ["Sn", "Sn", "Sn", "Sn", "Sn", "Sn", "Sn", "Sn", "Y", "Y", "Y", "Y", "Sn", "Sn", "Sn", "Sn", "Ge", "Ge", "Ge", "Ge", "Y", "Ge", "Ge", "Ge", "Ge", "Ge", "Ge", "Ge", "Ge", "Ge", "Ge", "Ge", "Ge", "Ge", "Ge", "Ge", "Ge", "Ge", "Ge", "Ge", "Ge", "Ge", "Ge", "Ge", "Ge", "Ge", "Ge", "Ge", "Ge", "Ge", "Ge", "Ge", "Ge", "Ge", "Ge", "Ge", "Ge", "Ge", "Ge", "Ge", "Ge", "Ge", "Ge", "Ge", "Ge", "Ge", "Ge", "Ge", "Ge", "Ge", "Ge", "Ge", "Ge", "Ge", "Ge", "Ge", "Ge", "Ge", "Ge", "Ge", "Ge", "Ge", "Ge", "Ge", "Ge", "Ge", "Y", "Ge", "Ge", "Ge", "Ge", "Ge", "Sn", "Sn", "Sn", "Sn", "Y", "Y", "Y", "Y", "Sn", "Sn", "Sn", "Sn", "Sn", "Sn", "Sn", "Sn", "Sn", "Sn", "Sn", "Sn", "Y", "Y", "Y", "Y", "Sn", "Sn", "Sn", "Sn", "Sn", "Sn", "Sn", "Sn", "Sn", "Sn", "Sn", "Sn", "Y", "Y", "Y", "Y"], "cartesian_positions_angstrom": [[1.468, 8.621, -15.048], [-3.63, 3.611, -15.034], [-4.608, 6.609, -14.989], [-1.562, 7.621, -15.048], [-0.551, 4.547, -15.096], [2.407, 5.597, -15.024], [0.477, 1.583, -14.944], [-2.556, 10.632, -14.933], [-2.484, 5.557, -12.807], [-0.438, 9.581, -12.724], [3.34, 7.51, -12.712], [1.387, 3.691, -12.683], [-3.51, 8.591, -12.402], [0.29, 6.612, -11.887], [-1.472, 2.509, -12.094], [-5.017, 5.887, -10.57], [2.443, 6.18, -10.212], [-2.211, 6.024, -9.966], [-2.886, 2.016, -9.84], [-1.519, 9.949, -10.022], [0.064, 1.991, -9.38], [-5.836, 8.102, -8.86], [-5.874, 3.969, -8.65], [1.902, 7.962, -8.576], [-2.13, 4.063, -8.493], [-1.967, 8.014, -8.538], [0.072, 4.032, -7.218], [-3.994, 12.023, -7.161], [-4.009, 8.073, -7.177], [-0.013, 7.974, -7.061], [-4.05, 4.042, -6.996], [-0.001, 10.009, -5.661], [-4.027, 6.095, -5.677], [-4.014, 10.034, -5.702], [0.02, 2.017, -5.717], [0.007, 5.974, -5.682], [2.007, 6.02, -4.257], [-2.007, 2.007, -4.257], [-2.007, 6.02, -4.257], [-2.007, 10.033, -4.257], [-6.02, 6.02, -4.257], [2.007, 8.027, -2.838], [-2.007, 4.013, -2.838], [-2.007, 8.027, -2.838], [-6.02, 4.013, -2.838], [-6.02, 8.027, -2.838], [-4.013, 8.027, -1.419], [0.0, 0.0, -1.419], [0.0, 4.013, -1.419], [0.0, 8.027, -1.419], [-4.013, 4.013, -1.419], [-4.013, 10.033, 0.0], [0.0, 2.007, 0.0], [0.0, 6.02, 0.0], [0.0, 10.033, 0.0], [-4.013, 6.02, 0.0], [-2.007, 6.02, 1.419], [-2.007, 10.033, 1.419], [-6.02, 6.02, 1.419], [2.007, 6.02, 1.419], [-2.007, 2.007, 1.419], [-2.007, 8.027, 2.838], [-6.02, 4.013, 2.838], [-6.02, 8.027, 2.838], [2.007, 8.027, 2.838], [-2.007, 4.013, 2.838], [0.0, 4.013, 4.257], [0.0, 8.027, 4.257], [-4.013, 4.013, 4.257], [-4.013, 8.027, 4.257], [0.0, 0.0, 4.257], [0.053, 6.025, 5.696], [-0.058, 10.027, 5.695], [-3.957, 6.029, 5.667], [-4.016, 10.033, 5.72], [-0.065, 1.997, 5.667], [-6.026, 6.018, 6.974], [-1.933, 6.03, 7.112], [-2.09, 1.989, 7.113], [2.021, 6.014, 7.213], [-2.028, 10.033, 7.212], [-2.016, 4.009, 8.502], [-6.007, 4.158, 8.57], [-6.051, 7.877, 8.572], [-1.892, 7.933, 8.718], [1.88, 8.111, 8.72], [-4.021, 10.025, 9.604], [-3.964, 4.43, 9.967], [-0.07, 3.594, 9.97], [-0.066, 0.97, 9.948], [-3.967, 7.049, 9.939], [-0.006, 8.027, 10.376], [-6.914, 3.832, 12.117], [-5.106, 8.205, 12.123], [-3.088, 2.168, 12.125], [-0.9, 5.855, 12.132], [2.018, 7.139, 12.745], [-2.002, 8.906, 12.741], [-4.065, 5.19, 12.778], [0.071, 2.833, 12.779], [-4.002, 10.025, 15.026], [-4.994, 3.014, 15.025], [1.001, 5.0, 15.032], [0.006, 8.018, 15.019], [-1.997, 4.007, 15.035], [-0.992, 1.006, 15.122], [-2.996, 7.01, 15.129], [-6.009, 6.013, 15.189], [-5.022, 8.035, 17.47], [-0.994, 6.006, 17.457], [-7.013, 3.994, 17.467], [-3.017, 2.012, 17.429], [-4.005, 5.012, 17.66], [-0.012, 3.0, 17.652], [-2.0, 9.02, 17.527], [1.998, 7.026, 17.509], [-6.005, 6.008, 20.107], [-1.978, 4.004, 20.121], [-3.991, 10.018, 20.078], [0.02, 8.018, 20.07], [-2.967, 7.044, 20.09], [1.03, 5.034, 20.09], [-5.013, 2.978, 20.109], [-1.005, 0.982, 20.104], [-4.969, 8.033, 22.664], [-0.954, 6.016, 22.684], [-6.97, 4.0, 22.665], [-2.973, 2.009, 22.699], [-3.955, 5.026, 22.592], [0.04, 3.008, 22.618], [-1.946, 9.017, 22.672], [2.039, 7.027, 22.627]]}, "structure_relaxed_in_r2scan": {"lattice_angstrom": [[4.013, 8.027, 0.0], [-8.027, 4.013, 0.0], [2.601, -2.532, 40.135]], "species": ["Sn", "Sn", "Sn", "Sn", "Sn", "Sn", "Sn", "Sn", "Y", "Y", "Y", "Y", "Sn", "Sn", "Sn", "Sn", "Ge", "Ge", "Ge", "Ge", "Y", "Ge", "Ge", "Ge", "Ge", "Ge", "Ge", "Ge", "Ge", "Ge", "Ge", "Ge", "Ge", "Ge", "Ge", "Ge", "Ge", "Ge", "Ge", "Ge", "Ge", "Ge", "Ge", "Ge", "Ge", "Ge", "Ge", "Ge", "Ge", "Ge", "Ge", "Ge", "Ge", "Ge", "Ge", "Ge", "Ge", "Ge", "Ge", "Ge", "Ge", "Ge", "Ge", "Ge", "Ge", "Ge", "Ge", "Ge", "Ge", "Ge", "Ge", "Ge", "Ge", "Ge", "Ge", "Ge", "Ge", "Ge", "Ge", "Ge", "Ge", "Ge", "Ge", "Ge", "Ge", "Ge", "Y", "Ge", "Ge", "Ge", "Ge", "Ge", "Sn", "Sn", "Sn", "Sn", "Y", "Y", "Y", "Y", "Sn", "Sn", "Sn", "Sn", "Sn", "Sn", "Sn", "Sn", "Sn", "Sn", "Sn", "Sn", "Y", "Y", "Y", "Y", "Sn", "Sn", "Sn", "Sn", "Sn", "Sn", "Sn", "Sn", "Sn", "Sn", "Sn", "Sn", "Y", "Y", "Y", "Y"], "cartesian_positions_angstrom": [[1.439, 8.556, -15.055], [-3.599, 3.539, -15.042], [-4.584, 6.529, -14.994], [-1.575, 7.514, -15.11], [-0.61, 4.478, -15.177], [2.399, 5.505, -15.038], [0.484, 1.493, -14.994], [-2.571, 10.553, -14.949], [-2.419, 5.512, -12.801], [-0.527, 9.46, -12.747], [3.338, 7.431, -12.768], [1.307, 3.578, -12.751], [-3.61, 8.48, -12.375], [0.356, 6.522, -11.965], [-1.54, 2.454, -12.056], [-5.034, 6.036, -10.463], [2.476, 6.272, -10.178], [-2.256, 6.01, -9.968], [-2.898, 2.024, -9.744], [-1.454, 9.993, -9.996], [0.024, 1.961, -9.381], [-5.846, 8.182, -8.817], [-5.888, 4.002, -8.618], [1.902, 7.981, -8.493], [-2.13, 4.072, -8.454], [-1.982, 8.027, -8.555], [0.073, 4.058, -7.196], [-3.992, 12.027, -7.11], [-4.003, 8.085, -7.163], [-0.051, 7.99, -7.044], [-4.06, 4.045, -6.978], [-0.012, 10.02, -5.652], [-4.024, 6.095, -5.671], [-4.014, 10.026, -5.679], [0.028, 2.03, -5.713], [0.006, 6.001, -5.661], [2.007, 6.02, -4.257], [-2.007, 2.007, -4.257], [-2.007, 6.02, -4.257], [-2.007, 10.033, -4.257], [-6.02, 6.02, -4.257], [2.007, 8.027, -2.838], [-2.007, 4.013, -2.838], [-2.007, 8.027, -2.838], [-6.02, 4.013, -2.838], [-6.02, 8.027, -2.838], [-4.013, 8.027, -1.419], [0.0, 0.0, -1.419], [0.0, 4.013, -1.419], [0.0, 8.027, -1.419], [-4.013, 4.013, -1.419], [-4.013, 10.033, 0.0], [0.0, 2.007, 0.0], [0.0, 6.02, 0.0], [0.0, 10.033, 0.0], [-4.013, 6.02, 0.0], [-2.007, 6.02, 1.419], [-2.007, 10.033, 1.419], [-6.02, 6.02, 1.419], [2.007, 6.02, 1.419], [-2.007, 2.007, 1.419], [-2.007, 8.027, 2.838], [-6.02, 4.013, 2.838], [-6.02, 8.027, 2.838], [2.007, 8.027, 2.838], [-2.007, 4.013, 2.838], [0.0, 4.013, 4.257], [0.0, 8.027, 4.257], [-4.013, 4.013, 4.257], [-4.013, 8.027, 4.257], [0.0, 0.0, 4.257], [0.025, 6.03, 5.676], [-0.03, 10.025, 5.676], [-3.947, 6.028, 5.659], [-4.014, 10.034, 5.715], [-0.068, 2.0, 5.657], [-6.022, 6.022, 6.928], [-1.932, 6.025, 7.114], [-2.082, 2.009, 7.111], [2.003, 6.029, 7.172], [-2.007, 10.027, 7.175], [-2.009, 4.015, 8.512], [-5.986, 4.154, 8.494], [-6.057, 7.891, 8.494], [-1.903, 7.947, 8.708], [1.907, 8.116, 8.699], [-4.016, 10.035, 9.565], [-3.987, 4.478, 9.929], [-0.032, 3.551, 9.93], [0.004, 0.97, 9.862], [-4.017, 7.063, 9.858], [0.011, 8.018, 10.392], [-6.968, 3.89, 12.121], [-5.024, 8.142, 12.134], [-3.056, 2.045, 12.172], [-0.905, 5.963, 12.174], [2.055, 7.027, 12.832], [-2.003, 8.995, 12.789], [-4.047, 5.059, 12.742], [0.077, 2.951, 12.745], [-3.978, 10.018, 15.081], [-4.965, 3.042, 15.094], [0.982, 4.95, 15.126], [0.014, 7.997, 14.969], [-1.981, 3.995, 15.128], [-0.935, 1.026, 15.093], [-3.014, 6.964, 15.095], [-5.998, 5.999, 15.189], [-4.981, 8.028, 17.545], [-1.0, 5.974, 17.509], [-7.011, 3.964, 17.502], [-2.958, 2.018, 17.481], [-4.01, 5.01, 17.726], [0.051, 2.982, 17.766], [-1.932, 8.981, 17.403], [1.978, 7.027, 17.414], [-5.985, 5.988, 20.14], [-2.009, 4.018, 20.11], [-3.98, 10.025, 20.053], [0.006, 8.017, 20.073], [-2.948, 7.061, 20.098], [1.043, 5.081, 20.096], [-5.015, 2.929, 20.112], [-1.047, 0.937, 20.094], [-4.997, 8.027, 22.593], [-0.99, 6.005, 22.68], [-7.012, 3.994, 22.611], [-2.991, 1.998, 22.705], [-3.968, 5.009, 22.613], [-0.008, 3.026, 22.519], [-1.959, 8.991, 22.735], [1.989, 7.025, 22.667]]}}], "notes_on_the_results": {"notes": ["the search could add or remove atoms at the chemical potentials given, as if from a reservoir, and the interface energy includes what that gained; had the two crystals been their only source, with pure elements left over, the same cells would give 0.75 J/m², or less if those elements reacted in turn"]}, "run_times": ["structure search with the learned potential PET-MAD, 2 runs (132 to 152 atoms): 638 to 713 s each on 16 vCPUs (AMD EPYC).", "r²SCAN relaxation in our DFT code, 2 runs (132 to 152 atoms): 154 to 155 s each on 16 vCPUs (AMD EPYC).", "r²SCAN single point in our DFT code (152 atoms): 261 s on 60 vCPUs (AMD EPYC).", "r²SCAN single point in our DFT code (132 atoms): 109 s on 60 vCPUs (Intel Xeon)."]}